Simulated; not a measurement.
{"conductor": "Ir (fcc)", "boundary": "Σ11 (113)[1-10] symmetric tilt boundary", "disorientation_deg": 50.5, "guest": "Sn", "series": ["The resistance that guests add to the Σ11 (113)[1-10] symmetric tilt boundary of Ir (fcc)", "The resistance that Sn adds to conductors' grain boundaries"], "method": "Landauer transmission at zero bias between two semi-infinite perfect crystals, from plane-wave PAW DFT in our DFT code, in r²SCAN, PBEsol, LAK (the meta-GGA of Lebeda, Aschebrock and Kümmel) and PBEsol+SOC (with spin–orbit coupling), all on one structure. The junction's potential comes from a slab of 43 atoms, with about 15 Å or more of each crystal, k-points that span 38 Å or more, a Gaussian smearing of 0.1 eV and no search for lower electronic states. Each crystal's potential comes from a bulk run of its own. The plane waves fade out smoothly around 570 eV in r²SCAN, 330 eV in PBEsol, 570 eV in LAK and 330 eV in PBEsol+SOC. The conductance per area, G, is averaged over the electrons' energies at 300 K, with the atoms at rest, and is summed over 1,417 inequivalent k-points in r²SCAN, which the program refined. With G₁ and G₂ the perfect crystals' ballistic conductances, the specific resistance is 1/G − (1/G₁ + 1/G₂)/2, a formula that takes the arriving electrons' directions to be randomised. 1 fΩ m² is 10⁻¹⁵ Ω m². Those sizes and methods are of the cell with 8.16 guests per nm². The clean boundary has the same cutoffs, in its own repeat.", "structure_found_by": "The clean boundary is flat, ordered and at 0 K. 2,755 trials on interatomic potentials, ranked by the learned potential PET-MAD, proposed its forms. r²SCAN relaxed the best in a periodic bicrystal, whose boundaries are about 13 Å apart, and this is the lowest that ended soundly, or the simplest that ties with it. It was then set between two perfect crystals at r²SCAN's lattice, which were held at the offset of that bicrystal's grains, and r²SCAN relaxed the 20 Å between them again, in a slab with about 7 Å or more of each. At 1.17 guests per nm², a learned potential proposed the guest's sites, r²SCAN relaxed 4 of them, and the lowest sound one was taken. Each denser cell starts from that site in a smaller repeat, with no new search, so it needn't be the lowest form at its coverage, and whether it would form wasn't calculated. Every cell was relaxed as a bicrystal with guests at one of its two boundaries, whose grains could part and slide, and then between perfect crystals as the clean one was. The guests are an ordered array, and not a random one. The dilute guest had no moment over 0.1 μB, so no cell has spin.", "tests": "On 15 ordered grain boundaries in 11 conductors, 25 Å of each crystal in the slab changed the resistance by at most 0.5%. Relaxing a region about 10 Å thicker around each of those boundaries changed its resistance by at most 2%. As a second code, SIESTA with TBtrans repeated 200 of our smaller ordered boundaries in PBEsol, on the same structures and by the same formula. Of those, 95 had a guest, and 183 were drawn at random. It gave no result on 2 more. Our DFT code's whole resistance differed from SIESTA's by a median 1.3%, and by at most 20%. In seven null tests, in which the guest was the host's own atom in a shaken supercell, the resistance came within 1.5% of the clean boundary's, and our margin for a real change is twice that. Without the refined run, what the guests add in the main method moved by a median 0.2% of the clean boundary's resistance, and by at most 3%, in 51 cells of 19 cases. A null test at copper's coherent twin was then 3.6% off, so without that run the margin is 7% at a boundary that reflects under a tenth.", "lab_check": "We found no usable measurement of what a known amount of an impurity adds to a boundary's resistance. On elemental metals' clean boundaries this method missed its lab check, as in earlier studies, since real polycrystals resisted up to several times as much.", "the_dilute_site": {"about": "In r²SCAN, PBEsol and RPBE, on r²SCAN's structures, scaled to each method's lattice, at a fixed length and at 0 K. A negative energy favours the boundary over the guest's lowest site in the bulk. In 20 tests, twice the area moved such an energy by about 0.04 eV on average (3 to 6% of the mean size), and by 0.2 eV at most. The lab check above isn't of these energies.", "sort": "in place of Ir", "distance_from_the_boundary's_plane_A": 1.24, "segregation_energy_eV": {"r²SCAN": -0.45, "PBEsol": -0.48, "RPBE": -0.43}}, "by_coverage": [{"guests_per_nm2": 1.17, "guests'_spacing_along_their_rows_and_between_those_A": [9.0, 9.5], "doubts": ["Some of these results are doubtful; see the notes after them."], "results": {"r²SCAN": {"specific_resistance_fOhm_m2": 0.353, "conductance_per_fOhm_m2": 1.185, "perfect_crystal's_ballistic_conductance_per_fOhm_m2": 2.04, "percent_of_channels_reflected": 41.8, "program's_estimate_of_the_k_sum's_error_in_the_conductance_percent": 0.9}, "PBEsol": {"specific_resistance_fOhm_m2": 0.346, "conductance_per_fOhm_m2": 1.199, "perfect_crystal's_ballistic_conductance_per_fOhm_m2": 2.05, "percent_of_channels_reflected": 41.5, "program's_estimate_of_the_k_sum's_error_in_the_conductance_percent": 0.8}, "LAK": {"specific_resistance_fOhm_m2": 0.37, "conductance_per_fOhm_m2": 1.151, "perfect_crystal's_ballistic_conductance_per_fOhm_m2": 2.0, "percent_of_channels_reflected": 42.5, "program's_estimate_of_the_k_sum's_error_in_the_conductance_percent": 0.8}, "PBEsol+SOC": {"specific_resistance_fOhm_m2": 0.395, "conductance_per_fOhm_m2": 1.098, "perfect_crystal's_ballistic_conductance_per_fOhm_m2": 1.94, "percent_of_channels_reflected": 43.4, "program's_estimate_of_the_k_sum's_error_in_the_conductance_percent": 1.0}}, "clean_boundary's_specific_resistance_fOhm_m2": {"r²SCAN": 0.284, "PBEsol": 0.279, "LAK": 0.298, "PBEsol+SOC": 0.328}, "added_resistance_fOhm_m2": {"r²SCAN": 0.069, "PBEsol": 0.068, "LAK": 0.071, "PBEsol+SOC": 0.067}, "added_as_percent_of_the_clean": {"r²SCAN": 24, "PBEsol": 24, "LAK": 24, "PBEsol+SOC": 20}, "agreement": "All 4 methods with a value have it raise the resistance, by 20% to 24%.", "in_r²SCAN": {"guest's_neighbours_within_1.25_times_its_shortest_bonds_A": {"Ir": [2.59, 2.73, 2.73, 2.76, 2.77, 2.77, 2.77, 2.77, 2.81, 2.81, 2.82]}, "widening_over_the_clean_boundary_A": 0.03, "grains'_slide_from_the_start_A": 0.0, "largest_change_in_a_distance_under_3.5_A_from_the_start_A": 0.01, "guest's_Bader_charge_e": 1.15}, "notes_on_the_results": {"doubts": ["In r²SCAN and PBEsol and LAK and PBEsol+SOC this cell or the clean one lacks the second, refined self-consistent run, so their difference is less sure."]}}, {"guests_per_nm2": 2.72, "guests'_spacing_along_their_rows_and_between_those_A": [6.1, 6.0], "doubts": ["Some of these results are doubtful; see the notes after them."], "results": {"r²SCAN": {"specific_resistance_fOhm_m2": 0.46, "conductance_per_fOhm_m2": 1.052, "perfect_crystal's_ballistic_conductance_per_fOhm_m2": 2.04, "percent_of_channels_reflected": 48.4, "program's_estimate_of_the_k_sum's_error_in_the_conductance_percent": 0.8}, "PBEsol": {"specific_resistance_fOhm_m2": 0.452, "conductance_per_fOhm_m2": 1.064, "perfect_crystal's_ballistic_conductance_per_fOhm_m2": 2.05, "percent_of_channels_reflected": 48.1, "program's_estimate_of_the_k_sum's_error_in_the_conductance_percent": 0.9}, "LAK": {"specific_resistance_fOhm_m2": 0.479, "conductance_per_fOhm_m2": 1.024, "perfect_crystal's_ballistic_conductance_per_fOhm_m2": 2.01, "percent_of_channels_reflected": 49.0, "program's_estimate_of_the_k_sum's_error_in_the_conductance_percent": 0.8}, "PBEsol+SOC": {"specific_resistance_fOhm_m2": 0.494, "conductance_per_fOhm_m2": 0.9898, "perfect_crystal's_ballistic_conductance_per_fOhm_m2": 1.94, "percent_of_channels_reflected": 48.9, "program's_estimate_of_the_k_sum's_error_in_the_conductance_percent": 0.9}}, "clean_boundary's_specific_resistance_fOhm_m2": {"r²SCAN": 0.284, "PBEsol": 0.279, "LAK": 0.298, "PBEsol+SOC": 0.328}, "added_resistance_fOhm_m2": {"r²SCAN": 0.175, "PBEsol": 0.173, "LAK": 0.18, "PBEsol+SOC": 0.166}, "added_as_percent_of_the_clean": {"r²SCAN": 62, "PBEsol": 62, "LAK": 60, "PBEsol+SOC": 50}, "agreement": "All 4 methods with a value have it raise the resistance, by 50% to 62%.", "in_r²SCAN": {"guest's_neighbours_within_1.25_times_its_shortest_bonds_A": {"Ir": [2.6, 2.74, 2.74, 2.75, 2.75, 2.76, 2.79, 2.79, 2.82, 2.82, 2.82]}, "widening_over_the_clean_boundary_A": 0.08, "grains'_slide_from_the_start_A": 0.02, "largest_change_in_a_distance_under_3.5_A_from_the_start_A": 0.1, "guest's_Bader_charge_e": 1.15}, "notes_on_the_results": {"doubts": ["In r²SCAN and PBEsol and LAK and PBEsol+SOC this cell or the clean one lacks the second, refined self-consistent run, so their difference is less sure."]}}, {"guests_per_nm2": 8.16, "guests'_spacing_along_their_rows_and_between_those_A": [2.7, 4.5], "doubts": ["Some of these results are doubtful; see the notes after them."], "results": {"r²SCAN": {"specific_resistance_fOhm_m2": 0.939, "conductance_per_fOhm_m2": 0.6996, "perfect_crystal's_ballistic_conductance_per_fOhm_m2": 2.04, "percent_of_channels_reflected": 65.7, "program's_estimate_of_the_k_sum's_error_in_the_conductance_percent": 0.7}, "PBEsol": {"specific_resistance_fOhm_m2": 0.909, "conductance_per_fOhm_m2": 0.7166, "perfect_crystal's_ballistic_conductance_per_fOhm_m2": 2.05, "percent_of_channels_reflected": 65.1, "program's_estimate_of_the_k_sum's_error_in_the_conductance_percent": 0.7}, "LAK": {"specific_resistance_fOhm_m2": 0.999, "conductance_per_fOhm_m2": 0.6682, "perfect_crystal's_ballistic_conductance_per_fOhm_m2": 2.01, "percent_of_channels_reflected": 66.7, "program's_estimate_of_the_k_sum's_error_in_the_conductance_percent": 0.8}, "PBEsol+SOC": {"specific_resistance_fOhm_m2": 0.929, "conductance_per_fOhm_m2": 0.692, "perfect_crystal's_ballistic_conductance_per_fOhm_m2": 1.94, "percent_of_channels_reflected": 64.3, "program's_estimate_of_the_k_sum's_error_in_the_conductance_percent": 0.8}}, "clean_boundary's_specific_resistance_fOhm_m2": {"r²SCAN": 0.284, "PBEsol": 0.279, "LAK": 0.298, "PBEsol+SOC": 0.328}, "added_resistance_fOhm_m2": {"r²SCAN": 0.655, "PBEsol": 0.63, "LAK": 0.7, "PBEsol+SOC": 0.601}, "added_as_percent_of_the_clean": {"r²SCAN": 230, "PBEsol": 226, "LAK": 235, "PBEsol+SOC": 183}, "agreement": "All 4 methods with a value have it raise the resistance, by 183% to 235%.", "in_r²SCAN": {"guest's_neighbours_within_1.25_times_its_shortest_bonds_A": {"Ir": [2.68, 2.72, 2.72, 2.75, 2.8, 2.8, 2.86, 2.86, 2.86], "Sn": [2.72, 2.72]}, "widening_over_the_clean_boundary_A": 0.25, "grains'_slide_from_the_start_A": 0.06, "largest_change_in_a_distance_under_3.5_A_from_the_start_A": 0.14, "guest's_Bader_charge_e": 0.92}, "notes_on_the_results": {"doubts": ["In r²SCAN and PBEsol and LAK and PBEsol+SOC this cell or the clean one lacks the second, refined self-consistent run, so their difference is less sure.", "In the transmission's longer slab r²SCAN leaves a force of 0.11 eV/Å on a relaxed atom."]}}], "the_boundary": {"about": "In r²SCAN, for the clean boundary in the periodic bicrystal. A bond joins atoms within 3.28 Å. An atom is disturbed if its neighbours lie, as a root mean square, over a tenth of the shortest bond from their places in either grain.", "lattice_constants_A": [3.845, 3.845, 3.845], "energy_J_m2": 0.605, "excess_volume_A3_per_A2": 0.13, "repeat's_area_A2": 12.3, "the_boundary's_plane_is": "a mirror", "disturbed_atoms_per_nm2": 24.5, "net_bonds_missing_per_nm2": 8.2, "shortest_distances_A": {"bicrystal": {"Ir–Ir": 2.58}, "bulk": {"Ir–Ir": 2.72}}}, "structure_at_8.16_guests_per_nm2": {"guest's_place_among_the_atoms_between_counted_from_0": 7, "repeat_in_the_plane_A": [[2.7188, 0.0, 0.0], [1.3594, 4.5086, 0.0]], "lower_crystal": {"fills_the_heights_below_A": 2.943, "vectors_A": [[-2.7188, 0.0, 0.0], [1.3594, -4.5086, 0.0], [1.3594, -2.0494, 1.1593]], "atoms_A": [["Ir", 2.038, 3.486, 7.001]]}, "atoms_between_A": [["Ir", 0.679, 0.615, 3.529], ["Ir", 3.398, 3.076, 4.69], ["Ir", 2.038, 1.025, 5.854], ["Ir", 2.038, 3.475, 6.972], ["Ir", 0.679, 1.452, 8.21], ["Ir", 3.398, 3.902, 9.255], ["Ir", 2.038, 1.865, 10.539], ["Sn", 2.038, 4.342, 11.737], ["Ir", 3.398, 2.331, 13.126], ["Ir", 2.039, 4.393, 14.412], ["Ir", 2.039, 1.917, 15.438], ["Ir", 3.398, 3.95, 16.685], ["Ir", 0.679, 1.506, 17.809], ["Ir", 2.039, 3.553, 18.967], ["Ir", 2.039, 1.093, 20.134], ["Ir", 3.398, 3.142, 21.296], ["Ir", 0.679, 0.681, 22.446]], "upper_crystal": {"fills_the_heights_above_A": 23.038, "vectors_A": [[2.7188, 0.0, 0.0], [-1.3594, 4.5086, 0.0], [-1.3594, 2.0494, 1.1593]], "atoms_A": [["Ir", 2.039, 3.55, 18.981]]}}, "run_times": ["r²SCAN relaxation between two leads, in our DFT code, 2 runs (29 atoms): 38 to 120 s each on 16 vCPUs (AMD EPYC, AMD EPYC 9755).", "r²SCAN relaxation of a bicrystal and its third vector, in our DFT code (154 atoms): 23 s on one H100.", "r²SCAN relaxation of a bicrystal and its third vector, in our DFT code (154 atoms): 13 s on one H200.", "r²SCAN relaxation between two leads, in our DFT code, 2 runs (87 to 203 atoms): 22 to 50 s each on one H100.", "r²SCAN transmission in our DFT code, 2 runs (129 to 301 atoms): 141 to 628 s each on one H100.", "PBEsol transmission in our DFT code, 2 runs (129 to 301 atoms): 91 to 393 s each on one H100.", "LAK transmission in our DFT code, 2 runs (129 to 301 atoms): 137 to 599 s each on one H100.", "PBEsol+SOC transmission in our DFT code, 3 runs (43 to 301 atoms): 119 to 4,670 s each on one H100.", "r²SCAN transmission in our DFT code, 2 runs (43 atoms): 221 to 1,323 s each on 16 vCPUs (AMD EPYC, AMD EPYC 9755).", "PBEsol transmission in our DFT code, 2 runs (43 atoms): 133 to 741 s each on 16 vCPUs (AMD EPYC, AMD EPYC 9755).", "LAK transmission in our DFT code, 2 runs (43 atoms): 226 to 1,105 s each on 16 vCPUs (AMD EPYC, Intel Xeon 6975P-C).", "PBEsol+SOC transmission in our DFT code (43 atoms): 1,476 s on 32 vCPUs (Intel Xeon).", "r²SCAN relaxation of a bicrystal and its third vector, in our DFT code, 4 runs (22 to 66 atoms): 23 to 186 s each on 16 vCPUs (AMD EPYC, AMD EPYC 9755, Intel Xeon 6975P-C)."]}